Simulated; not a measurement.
{"material": "LaPd₃ on Ge(110)", "family": "metallic compounds on silicon and germanium", "design": {"semiconductor": "Ge", "face": "(110)", "contact": "LaPd3"}, "name": "LaPd₃ on Ge(110)", "semiconductor": "Ge", "semiconductor_face": "(110)", "contact": "LaPd3", "contact_structure": "relaxed from COD 1523422", "contact_space_group": "Pm-3m", "spin": "none, so any magnetic order is left out", "terminating_element": null, "segregated_element": null, "method": "Periodic cells of alternating semiconductor and contact, each with two interfaces and its own orientation of the contact, which takes the strain. The learned potential PET-MAD chose each cell's endings and arrangement. Our DFT code then relaxed all but the semiconductor's middle in r²SCAN (PAW, 480 eV). A barrier joins r²SCAN's Fermi level to the bulk's HSE06 band edges through the electrostatic potential in that middle, with spin–orbit coupling in the valence edge. It and the interface energy are means of the cell's two interfaces. The interface energy is against the bulk semiconductor and the strained contact, whose strain energy is the learned potential's, at the chemical potentials given, which are in the middle of any range that is left free, and against the pure element for any added atoms. That with no reservoir has each cell at the potentials that favour it least, of those that the two crystals allow. A relaxation has settled once its forces are under 0.12 eV/Å and the next step promises under 0.03 eV, or once they are under 0.35 eV/Å and two steps have gained under 0.03 eV.", "check_against_measurements": {"summary": "This method failed its comparison with measurements on such contacts. Against published barriers of 12 compound contacts on Si and Ge, half of them sputtered nitrides and most with one reading, it was 0.30 eV off (root mean square). The difference between two contacts was 0.36 eV off, which is worse than the 0.26 eV of predicting none, and had the right sign in only 7 of 18 pairs that differ by 0.2 eV or more. Three of the nitrides, including the worst miss, had an amorphous layer at the interface, which the calculation lacks, but it fails without them too. SiGe and interface energies are unchecked. So these values are this method's, and aren't known to be a real contact's.", "properties": {}}, "known_limit": "In the comparison with measurements, six of the seven contacts on Ge whose electron barriers were calculated under 0.35 eV measure 0.49 to 0.60 eV. So a low calculated electron barrier on Ge, or a high one for holes, is probably not a real contact's.", "notes": ["every interface is clean and at 0 K; the search lets the outer 3 to 4 Å of each crystal mix, which for a reactive metal can take up most or all of the contact, as that may be only 11 Å thick", "the search is short and can miss the lowest arrangement, and the barriers have no image lowering or band bending", "the k-mesh is shifted to leave out the zone's centre, so states at a band's very edge aren't sampled; a negative barrier means that the Fermi level lies in the band, and its size is rough", "VASP supplied the band edges' small steps from the k-mesh to the true extrema, and the spin–orbit shift"], "caution": "Some of these results are doubtful; see the notes after them.", "electron_barrier_eV": 0.48, "hole_barrier_eV": 0.17, "hse06_band_gap_eV": 0.65, "interface_energy_J_per_m2": 0.08, "interface_energy_with_no_reservoir_J_per_m2": 0.75, "values_are": "means over the cells", "cells_without_a_result": 0, "barrier_standard_error_eV": 0.09, "barrier_standard_error_is": "from the difference between a cell's two interfaces", "chemical_potentials_against_the_elements_eV": {"Ge": 0.0, "La": -1.66, "Pd": -0.55}, "cells": [{"contact_face": "(110)", "contact_strains_percent": [-4.5, -4.5], "area_angstrom2": 45.6, "formula": "Ge53La12Pd28", "electron_barrier_eV": 0.45, "hole_barrier_eV": 0.21, "interface_energy_J_per_m2": -0.02, "rough_electron_barriers_at_the_semiconductors_upper_and_lower_faces_from_the_field_in_its_middle_eV": [0.35, 0.54], "depth_of_the_deepest_atom_whose_bonding_differs_from_the_bulks_angstrom": 6.0, "k_mesh": [4, 4, 1], "largest_force_eV_per_angstrom": 0.041, "relaxation_settled": true, "thickest_mixed_layer_angstrom": 5.7, "contact_atoms": 40, "contact_atoms_over_3.6_angstrom_from_the_semiconductors": 20, "structure_from_the_learned_potential": {"lattice_angstrom": [[4.013, 5.676, 0.0], [-4.013, 5.676, 0.0], [2.837, 1.537, 43.041]], "species": ["Pd", "Pd", "La", "La", "Pd", "Pd", "Pd", "Pd", "La", "Ge", "La", "Ge", "Pd", "Pd", "Pd", "Ge", "La", "Ge", "Ge", "Ge", "Ge", "Ge", "Ge", "Ge", "Ge", "Ge", "Ge", "Ge", "Ge", "Ge", "Ge", "Ge", "Ge", "Ge", "Ge", "Ge", "Ge", "Ge", "Ge", "Ge", "Ge", "Ge", "Ge", "Ge", "Ge", "Ge", "Ge", "Ge", "Ge", "Ge", "Ge", "Ge", "Ge", "Ge", "Ge", "Ge", "Ge", "Pd", "Ge", "Ge", "Ge", "La", "Ge", "Ge", "Ge", "Pd", "Ge", "Pd", "Ge", "Ge", "La", "La", "Ge", "Pd", "Pd", "Pd", "Pd", "La", "La", "Pd", "Pd", "Pd", "Pd", "Pd", "Pd", "Pd", "Pd", "La", "La", "Pd", "Pd", "Pd", "Pd"], "cartesian_positions_angstrom": [[-0.413, 4.337, -19.312], [-0.482, 10.081, -19.333], [-0.453, 1.544, -19.35], [-0.448, 7.226, -19.343], [-2.396, 5.68, -17.93], [1.594, 3.039, -17.795], [1.529, 8.672, -17.763], [1.48, 5.763, -17.756], [-0.394, 10.505, -16.049], [-1.932, 7.093, -15.939], [-0.395, 3.942, -15.898], [0.682, 7.269, -15.825], [2.023, 6.346, -13.902], [0.662, 1.74, -13.851], [0.771, 8.921, -13.737], [2.099, 3.86, -13.561], [-0.744, 6.517, -12.83], [0.107, 10.98, -12.577], [-1.377, 2.583, -12.318], [0.879, 3.379, -11.496], [1.987, 7.107, -10.131], [3.987, 5.69, -10.083], [0.053, 5.525, -10.096], [-2.091, 7.193, -10.041], [2.005, 8.494, -8.071], [0.008, 9.929, -8.067], [2.013, 2.84, -7.995], [0.001, 4.256, -8.002], [-2.007, 7.095, -6.02], [2.007, 7.095, -6.02], [-4.013, 5.676, -6.02], [0.0, 5.676, -6.02], [0.0, 9.932, -4.013], [0.0, 4.257, -4.013], [-2.007, 8.514, -4.013], [-2.007, 2.838, -4.013], [-2.007, 7.095, -2.007], [2.007, 7.095, -2.007], [-4.013, 5.676, -2.007], [0.0, 5.676, -2.007], [0.0, 9.932, 0.0], [0.0, 4.257, 0.0], [-2.007, 8.514, 0.0], [-2.007, 2.838, 0.0], [-2.007, 7.095, 2.007], [2.007, 7.095, 2.007], [-4.013, 5.676, 2.007], [0.0, 5.676, 2.007], [0.0, 9.932, 4.013], [0.0, 4.257, 4.013], [-2.007, 8.514, 4.013], [-2.007, 2.838, 4.013], [-2.007, 7.095, 6.02], [2.007, 7.095, 6.02], [-4.013, 5.676, 6.02], [0.0, 5.676, 6.02], [0.138, 9.59, 7.669], [2.639, 5.85, 8.314], [2.263, 8.44, 8.164], [2.027, 2.796, 8.099], [0.154, 4.447, 8.286], [0.304, 10.078, 10.616], [2.171, 6.972, 10.426], [-1.821, 7.143, 10.24], [-0.438, 5.02, 10.774], [0.207, 7.205, 11.824], [0.299, 1.462, 11.859], [-1.471, 3.186, 12.251], [2.31, 3.184, 12.471], [0.545, 8.79, 13.867], [2.34, 5.949, 13.975], [-1.646, 5.902, 14.044], [0.325, 3.089, 14.05], [0.358, 10.251, 15.893], [0.394, 7.304, 15.898], [0.39, 4.633, 15.98], [0.368, 1.567, 15.98], [2.389, 3.084, 17.39], [-1.629, 3.09, 17.399], [-1.624, 5.928, 17.417], [2.388, 5.928, 17.429], [0.382, 4.494, 18.993], [0.379, 10.172, 18.977], [0.383, 1.676, 18.998], [0.379, 7.353, 18.992], [-1.623, 3.086, 20.553], [2.385, 3.086, 20.552], [2.388, 5.919, 20.558], [-1.625, 5.922, 20.555], [0.371, 1.672, 22.123], [0.385, 7.34, 22.12], [0.386, 10.165, 22.112], [0.377, 4.502, 22.144]]}, "structure_relaxed_in_r2scan": {"lattice_angstrom": [[4.013, 5.676, 0.0], [-4.013, 5.676, 0.0], [2.883, 1.547, 43.089]], "species": ["Pd", "Pd", "La", "La", "Pd", "Pd", "Pd", "Pd", "La", "Ge", "La", "Ge", "Pd", "Pd", "Pd", "Ge", "La", "Ge", "Ge", "Ge", "Ge", "Ge", "Ge", "Ge", "Ge", "Ge", "Ge", "Ge", "Ge", "Ge", "Ge", "Ge", "Ge", "Ge", "Ge", "Ge", "Ge", "Ge", "Ge", "Ge", "Ge", "Ge", "Ge", "Ge", "Ge", "Ge", "Ge", "Ge", "Ge", "Ge", "Ge", "Ge", "Ge", "Ge", "Ge", "Ge", "Ge", "Pd", "Ge", "Ge", "Ge", "La", "Ge", "Ge", "Ge", "Pd", "Ge", "Pd", "Ge", "Ge", "La", "La", "Ge", "Pd", "Pd", "Pd", "Pd", "La", "La", "Pd", "Pd", "Pd", "Pd", "Pd", "Pd", "Pd", "Pd", "La", "La", "Pd", "Pd", "Pd", "Pd"], "cartesian_positions_angstrom": [[-0.446, 4.306, -19.316], [-0.532, 10.052, -19.324], [-0.501, 1.524, -19.353], [-0.485, 7.208, -19.316], [-2.43, 5.641, -17.943], [1.536, 3.006, -17.75], [1.503, 8.626, -17.702], [1.438, 5.74, -17.729], [-0.457, 10.499, -16.033], [-1.988, 7.021, -15.931], [-0.423, 3.928, -15.802], [0.638, 7.217, -15.782], [1.962, 6.316, -13.795], [0.617, 1.646, -13.853], [0.769, 8.867, -13.753], [2.082, 3.8, -13.56], [-0.8, 6.426, -12.725], [0.063, 10.888, -12.571], [-1.412, 2.556, -12.27], [0.818, 3.366, -11.51], [2.038, 7.08, -10.075], [4.04, 5.682, -10.072], [0.079, 5.55, -10.068], [-2.085, 7.249, -10.031], [2.042, 8.502, -8.052], [0.041, 9.923, -8.049], [2.033, 2.855, -7.978], [0.026, 4.271, -7.993], [-2.007, 7.095, -6.02], [2.007, 7.095, -6.02], [-4.013, 5.676, -6.02], [0.0, 5.676, -6.02], [0.0, 9.932, -4.013], [0.0, 4.257, -4.013], [-2.007, 8.514, -4.013], [-2.007, 2.838, -4.013], [-2.007, 7.095, -2.007], [2.007, 7.095, -2.007], [-4.013, 5.676, -2.007], [0.0, 5.676, -2.007], [0.0, 9.932, 0.0], [0.0, 4.257, 0.0], [-2.007, 8.514, 0.0], [-2.007, 2.838, 0.0], [-2.007, 7.095, 2.007], [2.007, 7.095, 2.007], [-4.013, 5.676, 2.007], [0.0, 5.676, 2.007], [0.0, 9.932, 4.013], [0.0, 4.257, 4.013], [-2.007, 8.514, 4.013], [-2.007, 2.838, 4.013], [-2.007, 7.095, 6.02], [2.007, 7.095, 6.02], [-4.013, 5.676, 6.02], [0.0, 5.676, 6.02], [-0.026, 9.632, 7.682], [2.915, 6.121, 8.356], [2.119, 8.541, 8.11], [1.921, 2.761, 8.103], [0.043, 4.418, 8.258], [0.324, 10.107, 10.625], [2.196, 7.209, 10.39], [-1.814, 7.13, 10.244], [-0.367, 5.045, 10.787], [0.238, 7.215, 11.835], [0.344, 1.448, 11.923], [-1.416, 3.217, 12.262], [2.337, 3.22, 12.454], [0.588, 8.746, 13.88], [2.366, 5.937, 13.981], [-1.612, 5.894, 14.092], [0.352, 3.126, 14.068], [0.366, 10.185, 15.914], [0.431, 7.274, 15.928], [0.39, 4.597, 16.052], [0.363, 1.529, 15.958], [2.4, 3.048, 17.401], [-1.627, 3.056, 17.466], [-1.634, 5.902, 17.46], [2.414, 5.895, 17.481], [0.391, 4.475, 19.019], [0.381, 10.15, 19.026], [0.392, 1.653, 19.02], [0.381, 7.323, 19.02], [-1.615, 3.065, 20.605], [2.382, 3.064, 20.593], [2.388, 5.898, 20.607], [-1.622, 5.903, 20.594], [0.376, 1.648, 22.178], [0.392, 7.324, 22.177], [0.391, 10.152, 22.165], [0.374, 4.496, 22.198]]}}, {"contact_face": "(100)", "contact_strains_percent": [1.3, -4.5], "area_angstrom2": 68.3, "formula": "Ge74La19Pd45", "electron_barrier_eV": 0.37, "hole_barrier_eV": 0.28, "interface_energy_J_per_m2": 0.22, "rough_electron_barriers_at_the_semiconductors_upper_and_lower_faces_from_the_field_in_its_middle_eV": [0.12, 0.62], "depth_of_the_deepest_atom_whose_bonding_differs_from_the_bulks_angstrom": 4.0, "k_mesh": [6, 2, 1], "largest_force_eV_per_angstrom": 0.045, "relaxation_settled": true, "thickest_mixed_layer_angstrom": 3.7, "contact_atoms": 64, "contact_atoms_over_3.6_angstrom_from_the_semiconductors": 40, "structure_from_the_learned_potential": {"lattice_angstrom": [[0.0, 5.676, 0.0], [-12.04, 0.0, 0.0], [4.617, 2.001, 42.182]], "species": ["Pd", "Pd", "Pd", "Pd", "La", "La", "La", "La", "Ge", "Ge", "Ge", "Ge", "Pd", "Pd", "Pd", "Ge", "Ge", "La", "Ge", "Ge", "Ge", "Pd", "Pd", "Ge", "Ge", "Ge", "Ge", "Ge", "Ge", "Ge", "Ge", "Ge", "Ge", "Ge", "Ge", "Ge", "Ge", "Ge", "Ge", "Ge", "Ge", "Ge", "Ge", "Ge", "Ge", "Ge", "Ge", "Ge", "Ge", "Ge", "Ge", "Ge", "Ge", "Ge", "Ge", "Ge", "Ge", "Ge", "Ge", "Ge", "Ge", "Ge", "Ge", "Ge", "Ge", "Ge", "Ge", "Ge", "Ge", "Ge", "Ge", "Ge", "Ge", "Ge", "Ge", "Ge", "Ge", "Ge", "Ge", "La", "Ge", "Ge", "Ge", "Ge", "La", "Ge", "Ge", "Ge", "Ge", "Ge", "La", "La", "La", "Pd", "Pd", "Pd", "La", "Pd", "Pd", "Pd", "Pd", "Pd", "Pd", "Pd", "Pd", "Pd", "Pd", "Pd", "Pd", "Pd", "La", "La", "La", "La", "Pd", "Pd", "Pd", "Pd", "Pd", "Pd", "Pd", "Pd", "Pd", "Pd", "Pd", "Pd", "La", "La", "La", "La", "Pd", "Pd", "Pd", "Pd", "Pd", "Pd", "Pd", "Pd"], "cartesian_positions_angstrom": [[-10.922, 4.716, -15.65], [-1.846, 1.954, -15.559], [-4.845, 4.839, -15.863], [-7.86, 1.906, -15.595], [-7.914, 4.729, -15.104], [-4.831, 2.062, -15.259], [-1.862, 4.778, -14.888], [-10.891, 1.881, -14.97], [-5.111, 5.134, -13.483], [-2.206, 1.824, -13.079], [-7.313, 1.642, -13.136], [-10.86, 4.73, -13.203], [-12.297, 0.748, -11.909], [-4.778, 1.52, -12.038], [-9.28, 0.577, -12.064], [-10.474, 2.702, -11.694], [-1.093, 3.986, -11.734], [-6.884, 4.162, -11.14], [-3.734, 3.777, -11.935], [-3.852, -0.1, -10.082], [-6.031, 1.338, -9.883], [-9.984, 4.454, -9.842], [-0.058, 2.765, -9.796], [-8.518, 0.778, -9.673], [-13.559, 0.755, -9.675], [-3.96, 4.22, -8.021], [-1.931, 2.816, -8.031], [-6.012, 2.903, -8.002], [-9.912, 2.391, -8.328], [-8.15, 4.256, -8.036], [-0.179, 4.783, -8.341], [-2.007, 1.419, -6.02], [-10.033, 1.419, -6.02], [-6.02, 1.419, -6.02], [0.0, 0.0, -6.02], [-8.027, 0.0, -6.02], [-4.013, 0.0, -6.02], [0.0, 4.257, -4.013], [-8.027, 4.257, -4.013], [-4.013, 4.257, -4.013], [-10.033, 2.838, -4.013], [-6.02, 2.838, -4.013], [-2.007, 2.838, -4.013], [-10.033, 1.419, -2.007], [-6.02, 1.419, -2.007], [-2.007, 1.419, -2.007], [-8.027, 0.0, -2.007], [-4.013, 0.0, -2.007], [0.0, 0.0, -2.007], [-8.027, 4.257, 0.0], [-4.013, 4.257, 0.0], [0.0, 4.257, 0.0], [-6.02, 2.838, 0.0], [-2.007, 2.838, 0.0], [-10.033, 2.838, 0.0], [-6.02, 1.419, 2.007], [-2.007, 1.419, 2.007], [-10.033, 1.419, 2.007], [-4.013, 0.0, 2.007], [0.0, 0.0, 2.007], [-8.027, 0.0, 2.007], [-4.013, 4.257, 4.013], [0.0, 4.257, 4.013], [-8.027, 4.257, 4.013], [-2.007, 2.838, 4.013], [-10.033, 2.838, 4.013], [-6.02, 2.838, 4.013], [-2.007, 1.419, 6.02], [-10.033, 1.419, 6.02], [-6.02, 1.419, 6.02], [0.0, 0.0, 6.02], [-8.027, 0.0, 6.02], [-4.013, 0.0, 6.02], [-6.068, 2.674, 8.046], [-11.914, 4.14, 7.987], [-8.021, 4.291, 8.081], [-2.095, 2.948, 8.123], [-9.953, 2.74, 8.074], [-4.262, 4.325, 8.111], [-1.888, 0.216, 9.256], [-8.369, 5.584, 10.295], [-10.06, 1.75, 10.386], [-4.551, 0.151, 10.397], [-11.739, 4.441, 10.681], [-6.535, 2.906, 10.845], [-1.665, 2.871, 10.83], [-0.132, 1.033, 11.81], [-9.524, 3.878, 11.758], [-6.474, 0.099, 11.936], [-3.684, 3.928, 11.91], [-3.269, 1.17, 13.512], [-9.287, 1.086, 13.765], [-0.296, 3.954, 13.906], [-0.251, 1.113, 14.277], [-9.296, 3.915, 14.235], [-6.269, 1.107, 14.256], [-6.222, 3.891, 14.314], [-3.224, 4.016, 14.349], [-10.762, 5.363, 16.141], [-1.758, 2.525, 16.142], [-10.772, 2.515, 16.152], [-1.744, 5.412, 16.168], [-7.843, 5.366, 16.186], [-7.856, 2.482, 16.197], [-4.664, 2.484, 16.199], [-4.712, 5.411, 16.204], [-6.272, 1.107, 18.31], [-3.248, 3.948, 18.338], [-0.237, 1.108, 18.319], [-9.28, 3.937, 18.346], [-6.265, 3.941, 18.314], [-3.227, 1.106, 18.341], [-0.246, 3.944, 18.268], [-9.3, 1.097, 18.341], [-4.782, 5.36, 20.435], [-1.73, 2.526, 20.438], [-10.796, 5.362, 20.44], [-7.751, 2.522, 20.437], [-7.748, 5.363, 20.439], [-4.779, 2.525, 20.436], [-1.728, 5.363, 20.439], [-10.793, 2.527, 20.441], [-6.266, 1.094, 22.576], [-3.278, 3.942, 22.502], [-0.24, 1.11, 22.585], [-9.256, 3.948, 22.5], [-6.275, 3.932, 22.629], [-3.282, 1.102, 22.553], [-0.238, 3.944, 22.588], [-9.249, 1.109, 22.568], [-4.762, 5.315, 24.732], [-1.842, 2.547, 24.632], [-10.677, 5.379, 24.666], [-7.782, 2.515, 24.761], [-7.796, 5.337, 24.733], [-4.779, 2.501, 24.741], [-1.826, 5.362, 24.648], [-10.658, 2.56, 24.662]]}, "structure_relaxed_in_r2scan": {"lattice_angstrom": [[0.0, 5.676, 0.0], [-12.04, 0.0, 0.0], [4.632, 1.976, 42.2]], "species": ["Pd", "Pd", "Pd", "Pd", "La", "La", "La", "La", "Ge", "Ge", "Ge", "Ge", "Pd", "Pd", "Pd", "Ge", "Ge", "La", "Ge", "Ge", "Ge", "Pd", "Pd", "Ge", "Ge", "Ge", "Ge", "Ge", "Ge", "Ge", "Ge", "Ge", "Ge", "Ge", "Ge", "Ge", "Ge", "Ge", "Ge", "Ge", "Ge", "Ge", "Ge", "Ge", "Ge", "Ge", "Ge", "Ge", "Ge", "Ge", "Ge", "Ge", "Ge", "Ge", "Ge", "Ge", "Ge", "Ge", "Ge", "Ge", "Ge", "Ge", "Ge", "Ge", "Ge", "Ge", "Ge", "Ge", "Ge", "Ge", "Ge", "Ge", "Ge", "Ge", "Ge", "Ge", "Ge", "Ge", "Ge", "La", "Ge", "Ge", "Ge", "Ge", "La", "Ge", "Ge", "Ge", "Ge", "Ge", "La", "La", "La", "Pd", "Pd", "Pd", "La", "Pd", "Pd", "Pd", "Pd", "Pd", "Pd", "Pd", "Pd", "Pd", "Pd", "Pd", "Pd", "Pd", "La", "La", "La", "La", "Pd", "Pd", "Pd", "Pd", "Pd", "Pd", "Pd", "Pd", "Pd", "Pd", "Pd", "Pd", "La", "La", "La", "La", "Pd", "Pd", "Pd", "Pd", "Pd", "Pd", "Pd", "Pd"], "cartesian_positions_angstrom": [[-10.943, 4.754, -15.648], [-1.864, 1.963, -15.518], [-4.865, 4.854, -15.827], [-7.874, 1.921, -15.57], [-7.928, 4.757, -15.184], [-4.848, 2.05, -15.252], [-1.881, 4.794, -14.959], [-10.92, 1.909, -14.954], [-5.068, 5.065, -13.445], [-2.139, 1.822, -13.034], [-7.383, 1.678, -13.138], [-10.887, 4.744, -13.212], [-12.252, 0.695, -11.815], [-4.87, 1.439, -12.028], [-9.327, 0.606, -12.063], [-10.499, 2.744, -11.672], [-1.104, 3.963, -11.762], [-7.002, 4.073, -11.152], [-3.769, 3.674, -11.873], [-3.84, -0.142, -10.11], [-6.022, 1.243, -9.814], [-10.0, 4.527, -9.812], [-0.044, 2.756, -9.767], [-8.523, 0.837, -9.703], [-13.573, 0.745, -9.629], [-3.989, 4.22, -8.028], [-1.967, 2.815, -8.031], [-6.027, 2.897, -8.011], [-9.894, 2.405, -8.319], [-8.154, 4.254, -8.016], [-0.287, 4.754, -8.301], [-2.007, 1.419, -6.02], [-10.033, 1.419, -6.02], [-6.02, 1.419, -6.02], [0.0, 0.0, -6.02], [-8.027, 0.0, -6.02], [-4.013, 0.0, -6.02], [0.0, 4.257, -4.013], [-8.027, 4.257, -4.013], [-4.013, 4.257, -4.013], [-10.033, 2.838, -4.013], [-6.02, 2.838, -4.013], [-2.007, 2.838, -4.013], [-10.033, 1.419, -2.007], [-6.02, 1.419, -2.007], [-2.007, 1.419, -2.007], [-8.027, 0.0, -2.007], [-4.013, 0.0, -2.007], [0.0, 0.0, -2.007], [-8.027, 4.257, 0.0], [-4.013, 4.257, 0.0], [0.0, 4.257, 0.0], [-6.02, 2.838, 0.0], [-2.007, 2.838, 0.0], [-10.033, 2.838, 0.0], [-6.02, 1.419, 2.007], [-2.007, 1.419, 2.007], [-10.033, 1.419, 2.007], [-4.013, 0.0, 2.007], [0.0, 0.0, 2.007], [-8.027, 0.0, 2.007], [-4.013, 4.257, 4.013], [0.0, 4.257, 4.013], [-8.027, 4.257, 4.013], [-2.007, 2.838, 4.013], [-10.033, 2.838, 4.013], [-6.02, 2.838, 4.013], [-2.007, 1.419, 6.02], [-10.033, 1.419, 6.02], [-6.02, 1.419, 6.02], [0.0, 0.0, 6.02], [-8.027, 0.0, 6.02], [-4.013, 0.0, 6.02], [-6.039, 2.649, 8.064], [-11.956, 4.179, 8.01], [-8.024, 4.28, 8.072], [-2.126, 2.957, 8.047], [-9.997, 2.758, 8.066], [-4.245, 4.307, 8.089], [-1.908, 0.291, 9.227], [-8.391, 5.554, 10.297], [-10.021, 1.779, 10.39], [-4.509, 0.056, 10.467], [-11.86, 4.471, 10.796], [-6.58, 2.836, 10.859], [-1.696, 2.858, 10.895], [-0.099, 1.099, 11.837], [-9.6, 3.884, 11.746], [-6.5, 0.021, 11.948], [-3.762, 3.774, 11.943], [-3.23, 1.126, 13.716], [-9.27, 1.06, 13.898], [-0.271, 3.936, 14.051], [-0.239, 1.092, 14.284], [-9.264, 3.895, 14.197], [-6.252, 1.063, 14.229], [-6.184, 3.861, 14.343], [-3.206, 3.973, 14.339], [-10.733, 5.351, 16.174], [-1.751, 2.498, 16.186], [-10.738, 2.5, 16.183], [-1.746, 5.386, 16.199], [-7.831, 5.344, 16.206], [-7.84, 2.46, 16.211], [-4.664, 2.451, 16.235], [-4.69, 5.377, 16.231], [-6.267, 1.091, 18.324], [-3.239, 3.928, 18.349], [-0.227, 1.098, 18.327], [-9.269, 3.924, 18.352], [-6.257, 3.93, 18.35], [-3.228, 1.086, 18.393], [-0.231, 3.936, 18.318], [-9.283, 1.084, 18.389], [-4.779, 5.348, 20.471], [-1.718, 2.521, 20.469], [-10.79, 5.352, 20.48], [-7.742, 2.516, 20.469], [-7.742, 5.349, 20.474], [-4.78, 2.516, 20.469], [-1.716, 5.352, 20.475], [-10.787, 2.52, 20.474], [-6.259, 1.088, 22.639], [-3.269, 3.943, 22.567], [-0.233, 1.096, 22.651], [-9.253, 3.944, 22.573], [-6.267, 3.927, 22.648], [-3.271, 1.107, 22.563], [-0.231, 3.931, 22.616], [-9.245, 1.108, 22.585], [-4.753, 5.315, 24.769], [-1.831, 2.538, 24.664], [-10.677, 5.37, 24.717], [-7.788, 2.525, 24.799], [-7.798, 5.335, 24.768], [-4.78, 2.509, 24.769], [-1.813, 5.35, 24.677], [-10.671, 2.545, 24.704]]}}, {"contact_face": "(110)", "contact_strains_percent": [-4.5, -4.5], "area_angstrom2": 68.3, "formula": "Ge73La16Pd41", "electron_barrier_eV": 0.64, "hole_barrier_eV": 0.01, "interface_energy_J_per_m2": 0.03, "rough_electron_barriers_at_the_semiconductors_upper_and_lower_faces_from_the_field_in_its_middle_eV": [0.72, 0.56], "depth_of_the_deepest_atom_whose_bonding_differs_from_the_bulks_angstrom": 6.0, "k_mesh": [4, 4, 1], "largest_force_eV_per_angstrom": 0.102, "relaxation_settled": true, "thickest_mixed_layer_angstrom": 6.1, "contact_atoms": 57, "contact_atoms_over_3.6_angstrom_from_the_semiconductors": 19, "structure_from_the_learned_potential": {"lattice_angstrom": [[4.013, 5.676, 0.0], [-8.027, 5.676, 0.0], [-0.683, 2.98, 40.015]], "species": ["Pd", "Pd", "La", "La", "La", "Pd", "Pd", "Pd", "Pd", "Ge", "Ge", "Ge", "Pd", "Pd", "Ge", "La", "Pd", "Pd", "Pd", "Ge", "Ge", "Pd", "La", "Ge", "Ge", "La", "Ge", "Ge", "Pd", "Pd", "Ge", "Ge", "Ge", "Ge", "Ge", "Ge", "Ge", "Ge", "Ge", "Ge", "Ge", "Ge", "Ge", "Ge", "Ge", "Ge", "Ge", "Ge", "Ge", "Ge", "Ge", "Ge", "Ge", "Ge", "Ge", "Ge", "Ge", "Ge", "Ge", "Ge", "Ge", "Ge", "Ge", "Ge", "Ge", "Ge", "Ge", "Ge", "Ge", "Ge", "Ge", "Ge", "Ge", "Ge", "Ge", "Ge", "Ge", "Ge", "Ge", "Ge", "Ge", "Ge", "Ge", "Ge", "Ge", "Ge", "Pd", "Ge", "La", "La", "Ge", "Pd", "Ge", "Ge", "Pd", "Pd", "Pd", "La", "Pd", "Ge", "La", "Pd", "Ge", "Pd", "Ge", "Pd", "Pd", "La", "La", "La", "Pd", "Pd", "Pd", "Pd", "Pd", "Pd", "Pd", "Pd", "Pd", "Pd", "Pd", "La", "La", "La", "Pd", "Pd", "Pd", "Pd", "Pd", "Pd"], "cartesian_positions_angstrom": [[-1.679, 6.73, -16.643], [-0.244, 3.072, -16.63], [-4.533, 5.771, -16.444], [-2.931, 2.193, -16.36], [-5.472, 9.667, -16.408], [-6.544, 3.468, -15.897], [-7.404, 6.223, -16.003], [0.238, 5.44, -15.174], [-2.416, 4.742, -14.831], [-0.389, 3.153, -14.146], [-6.271, 7.0, -13.855], [-7.546, 4.319, -13.82], [-0.81, 0.736, -13.664], [-4.999, 4.076, -13.56], [-4.409, 1.705, -13.622], [-3.434, 6.982, -12.798], [-6.102, 9.515, -13.289], [-2.441, 2.893, -12.627], [-0.617, 5.153, -12.554], [-5.973, 5.416, -11.693], [-2.413, 0.361, -11.861], [-8.275, 4.655, -11.271], [-7.677, 8.101, -10.919], [-2.119, 4.556, -10.776], [-4.092, 5.787, -9.927], [-4.502, 1.924, -10.213], [-4.139, 4.247, -7.984], [-3.704, 8.345, -9.877], [-8.394, 4.39, -8.081], [-1.348, 4.93, -8.45], [-1.592, 0.482, -9.44], [0.999, 4.558, -8.143], [-2.333, 8.764, -7.802], [-6.0, 7.968, -8.332], [-2.141, 2.615, -8.166], [-2.007, 7.095, -6.02], [-6.02, 7.095, -6.02], [2.007, 7.095, -6.02], [-4.013, 5.676, -6.02], [-8.027, 5.676, -6.02], [0.0, 5.676, -6.02], [-4.013, 4.257, -4.013], [-4.013, 9.932, -4.013], [0.0, 4.257, -4.013], [-2.007, 8.514, -4.013], [-6.02, 8.514, -4.013], [-2.007, 2.838, -4.013], [-2.007, 7.095, -2.007], [-6.02, 7.095, -2.007], [2.007, 7.095, -2.007], [-4.013, 5.676, -2.007], [-8.027, 5.676, -2.007], [0.0, 5.676, -2.007], [-4.013, 4.257, 0.0], [-4.013, 9.932, 0.0], [0.0, 4.257, 0.0], [-2.007, 8.514, 0.0], [-6.02, 8.514, 0.0], [-2.007, 2.838, 0.0], [-2.007, 7.095, 2.007], [-6.02, 7.095, 2.007], [2.007, 7.095, 2.007], [-4.013, 5.676, 2.007], [-8.027, 5.676, 2.007], [0.0, 5.676, 2.007], [-4.013, 4.257, 4.013], [-4.013, 9.932, 4.013], [0.0, 4.257, 4.013], [-2.007, 8.514, 4.013], [-6.02, 8.514, 4.013], [-2.007, 2.838, 4.013], [-2.007, 7.095, 6.02], [-6.02, 7.095, 6.02], [2.007, 7.095, 6.02], [-4.013, 5.676, 6.02], [-8.027, 5.676, 6.02], [0.0, 5.676, 6.02], [-0.032, 4.231, 8.022], [-2.006, 2.78, 8.061], [-4.105, 10.109, 8.181], [-4.016, 4.3, 8.032], [-2.08, 8.621, 7.9], [-0.129, 5.668, 10.01], [-6.012, 8.506, 8.146], [-1.681, 0.816, 9.664], [-2.376, 7.036, 9.743], [-4.537, 5.867, 9.865], [-2.818, 10.55, 10.428], [0.183, 8.743, 10.861], [0.01, 3.689, 12.442], [-5.972, 7.812, 10.549], [-0.105, 0.97, 11.603], [-2.668, 8.524, 12.134], [1.592, 6.321, 12.48], [-2.131, 5.829, 11.845], [-4.957, 9.64, 12.054], [-1.682, 2.186, 14.445], [-4.981, 6.343, 13.055], [1.406, 2.321, 14.76], [0.044, 0.242, 14.164], [-0.942, 7.232, 14.41], [-3.606, 9.126, 14.447], [-2.773, 4.428, 13.926], [1.772, 5.022, 14.682], [-0.408, 4.17, 15.802], [-6.81, 5.547, 16.361], [-1.973, 8.592, 16.645], [-4.92, 8.91, 17.079], [-2.261, 1.228, 17.136], [-3.864, 5.029, 16.899], [0.329, 2.319, 17.346], [-1.064, 6.056, 17.29], [1.051, 4.61, 18.814], [-4.237, 2.692, 18.745], [-5.69, 6.519, 18.739], [-0.345, -0.122, 18.811], [-1.684, 3.683, 18.719], [-3.081, 7.318, 18.8], [-2.309, 1.339, 20.34], [-3.676, 5.031, 20.274], [-5.008, 8.803, 20.311], [-1.002, 6.05, 20.331], [-6.312, 4.056, 20.185], [0.347, 2.224, 20.5], [-1.728, 3.7, 21.835], [-3.034, 7.432, 21.91], [-0.314, -0.264, 21.822], [1.064, 4.688, 21.791], [-4.293, 2.734, 21.935], [-5.611, 6.382, 21.835]]}, "structure_relaxed_in_r2scan": {"lattice_angstrom": [[4.013, 5.676, 0.0], [-8.027, 5.676, 0.0], [-0.674, 3.005, 40.07]], "species": ["Pd", "Pd", "La", "La", "La", "Pd", "Pd", "Pd", "Pd", "Ge", "Ge", "Ge", "Pd", "Pd", "Ge", "La", "Pd", "Pd", "Pd", "Ge", "Ge", "Pd", "La", "Ge", "Ge", "La", "Ge", "Ge", "Pd", "Pd", "Ge", "Ge", "Ge", "Ge", "Ge", "Ge", "Ge", "Ge", "Ge", "Ge", "Ge", "Ge", "Ge", "Ge", "Ge", "Ge", "Ge", "Ge", "Ge", "Ge", "Ge", "Ge", "Ge", "Ge", "Ge", "Ge", "Ge", "Ge", "Ge", "Ge", "Ge", "Ge", "Ge", "Ge", "Ge", "Ge", "Ge", "Ge", "Ge", "Ge", "Ge", "Ge", "Ge", "Ge", "Ge", "Ge", "Ge", "Ge", "Ge", "Ge", "Ge", "Ge", "Ge", "Ge", "Ge", "Ge", "Pd", "Ge", "La", "La", "Ge", "Pd", "Ge", "Ge", "Pd", "Pd", "Pd", "La", "Pd", "Ge", "La", "Pd", "Ge", "Pd", "Ge", "Pd", "Pd", "La", "La", "La", "Pd", "Pd", "Pd", "Pd", "Pd", "Pd", "Pd", "Pd", "Pd", "Pd", "Pd", "La", "La", "La", "Pd", "Pd", "Pd", "Pd", "Pd", "Pd"], "cartesian_positions_angstrom": [[-1.73, 6.678, -16.709], [-0.247, 3.068, -16.674], [-4.601, 5.731, -16.427], [-2.933, 2.191, -16.372], [-5.487, 9.668, -16.426], [-6.556, 3.401, -15.924], [-7.458, 6.231, -15.96], [0.159, 5.435, -15.22], [-2.492, 4.75, -14.811], [-0.378, 3.157, -14.171], [-6.216, 7.055, -13.829], [-7.527, 4.34, -13.871], [-0.706, 0.767, -13.537], [-5.04, 4.044, -13.541], [-4.335, 1.7, -13.606], [-3.412, 7.028, -12.846], [-6.066, 9.592, -13.329], [-2.422, 2.9, -12.641], [-0.628, 5.149, -12.587], [-6.01, 5.496, -11.696], [-2.436, 0.362, -11.868], [-8.285, 4.614, -11.241], [-7.638, 8.143, -10.917], [-2.094, 4.566, -10.78], [-4.129, 5.748, -10.0], [-4.513, 1.963, -10.265], [-4.162, 4.253, -8.006], [-3.731, 8.294, -9.842], [-8.434, 4.389, -8.078], [-1.276, 4.866, -8.479], [-1.602, 0.478, -9.481], [1.03, 4.547, -8.105], [-2.37, 8.775, -7.778], [-6.041, 7.925, -8.331], [-2.154, 2.601, -8.177], [-2.007, 7.095, -6.02], [-6.02, 7.095, -6.02], [2.007, 7.095, -6.02], [-4.013, 5.676, -6.02], [-8.027, 5.676, -6.02], [0.0, 5.676, -6.02], [-4.013, 4.257, -4.013], [-4.013, 9.932, -4.013], [0.0, 4.257, -4.013], [-2.007, 8.514, -4.013], [-6.02, 8.514, -4.013], [-2.007, 2.838, -4.013], [-2.007, 7.095, -2.007], [-6.02, 7.095, -2.007], [2.007, 7.095, -2.007], [-4.013, 5.676, -2.007], [-8.027, 5.676, -2.007], [0.0, 5.676, -2.007], [-4.013, 4.257, 0.0], [-4.013, 9.932, 0.0], [0.0, 4.257, 0.0], [-2.007, 8.514, 0.0], [-6.02, 8.514, 0.0], [-2.007, 2.838, 0.0], [-2.007, 7.095, 2.007], [-6.02, 7.095, 2.007], [2.007, 7.095, 2.007], [-4.013, 5.676, 2.007], [-8.027, 5.676, 2.007], [0.0, 5.676, 2.007], [-4.013, 4.257, 4.013], [-4.013, 9.932, 4.013], [0.0, 4.257, 4.013], [-2.007, 8.514, 4.013], [-6.02, 8.514, 4.013], [-2.007, 2.838, 4.013], [-2.007, 7.095, 6.02], [-6.02, 7.095, 6.02], [2.007, 7.095, 6.02], [-4.013, 5.676, 6.02], [-8.027, 5.676, 6.02], [0.0, 5.676, 6.02], [-0.037, 4.252, 7.999], [-1.992, 2.778, 8.046], [-4.069, 10.093, 8.163], [-4.005, 4.282, 8.012], [-2.07, 8.601, 7.885], [-0.139, 5.656, 10.022], [-6.024, 8.524, 8.128], [-1.691, 0.82, 9.656], [-2.325, 7.053, 9.784], [-4.495, 5.854, 9.839], [-2.804, 10.654, 10.373], [0.268, 8.778, 10.845], [0.047, 3.688, 12.416], [-5.936, 7.776, 10.516], [-0.15, 0.921, 11.642], [-2.595, 8.646, 12.11], [1.578, 6.338, 12.52], [-2.191, 5.779, 11.9], [-4.954, 9.578, 12.056], [-1.69, 2.221, 14.448], [-5.067, 6.22, 13.019], [1.451, 2.32, 14.778], [0.012, 0.253, 14.188], [-0.936, 7.328, 14.38], [-3.615, 9.144, 14.449], [-2.747, 4.462, 13.985], [1.734, 5.049, 14.707], [-0.423, 4.165, 15.762], [-6.827, 5.564, 16.389], [-1.968, 8.591, 16.626], [-4.945, 8.944, 17.075], [-2.287, 1.226, 17.161], [-3.878, 5.038, 16.896], [0.292, 2.335, 17.335], [-1.053, 6.028, 17.283], [1.048, 4.602, 18.859], [-4.269, 2.702, 18.742], [-5.715, 6.536, 18.749], [-0.358, -0.104, 18.833], [-1.714, 3.693, 18.732], [-3.091, 7.306, 18.764], [-2.328, 1.342, 20.372], [-3.699, 5.043, 20.299], [-5.01, 8.799, 20.333], [-1.021, 6.052, 20.336], [-6.33, 4.068, 20.202], [0.327, 2.234, 20.532], [-1.727, 3.712, 21.877], [-3.058, 7.425, 21.93], [-0.345, -0.253, 21.854], [1.044, 4.682, 21.856], [-4.295, 2.74, 21.977], [-5.638, 6.396, 21.861]]}}], "notes_on_the_results": {"notes": ["at electron barriers under 0.28 eV the Fermi level is inside r²SCAN's own conduction band, whose electrons may hold the barrier up", "at hole barriers under 0.02 eV the Fermi level is inside r²SCAN's own valence band, whose holes may hold the barrier up", "in all of its cells the two crystals have mixed, so the interface isn't abrupt: the barrier there is that of the mixed layer found, and not of the contact's own crystal and face, and the interface energy includes the heat of that reaction, as far as this thin cell and short search let it go", "the search could add or remove atoms at the chemical potentials given, as if from a reservoir, and the interface energy includes what that gained; had the two crystals been their only source, with pure elements left over, the same cells would give 0.75 J/m², or less if those elements reacted in turn"]}, "run_times": ["structure search with the learned potential PET-MAD, 3 runs (93 to 138 atoms): 454 to 887 s each on 16 vCPUs (AMD EPYC, Intel Xeon).", "r²SCAN relaxation in our DFT code, 3 runs (93 to 138 atoms): 211 to 484 s each on 16 vCPUs (Intel Xeon).", "r²SCAN single point in our DFT code (93 atoms): 628 s on 16 vCPUs (Intel Xeon).", "r²SCAN single point in our DFT code, 2 runs (130 to 138 atoms): 245 to 328 s each on 16 vCPUs (AMD EPYC, Intel Xeon)."]}